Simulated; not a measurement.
{"what": "The passage of one Ag atom through monolayer 1H-MoS₂ with two neighbouring S vacancies in the upper face.", "series": ["Metals through monolayer 1H-MoS₂ with two neighbouring S vacancies in the upper face (the metal changes)", "Ag through openings in monolayer 1H-MoS₂ (the opening changes)"], "method": "Plane-wave PAW DFT in our DFT code, with a smooth cutoff about 450 eV, Gaussian smearing of 0.01 eV, a dipole correction and a search for lower electronic states at each minimum and top. Structures, and every value that names no other method, are from r²SCAN+rVV10 on Γ alone, at its own lattice constant. The values of HSE06+rVV10, rev-vdW-DF2, RPBE are single points at those structures, and not their own minima or saddles. HSE06's rVV10 has our DFT code's own fitted damping. RPBE has no dispersion. Each value under energies includes the change that r²SCAN+rVV10 gave on a Γ-centred 3×3 k-mesh. The periodic cell is neutral, with one guest, and the sheet free-standing, with no substrate, metal film or field. Energies are static, with no zero-point or thermal terms, and with collinear spin and no spin–orbit coupling.", "search": "The learned potential PET-MAD-S 1.6 proposed the structures: it dropped the atom on up to ten spots of each face (or of one, where they're alike) and put it at 16 random places in the sheet, all within 2.3 Å of the defect's middle, and relaxed 14 ways through, of which 2 had their minima relaxed in DFT. The minima and tops given here were then relaxed in r²SCAN+rVV10, with every atom free and the cell fixed, the tops by a climbing elastic band. The atom was also dropped into the widest channel in r²SCAN+rVV10 itself. The path is the lowest over all those hops, which may be joined through copies by symmetry. Hops that looked far lower than the highest weren't climbed. No path was tried on which the atom stays behind in place of one of the sheet's, so a lower route may exist.", "lab_check": "The barriers are unchecked, as we found no measured one for a metal's passage through a known opening. Against related measurements, mostly on supported sheets or bulk crystals, r²SCAN+rVV10 missed two of our marks. Taking a top under the free atom's energy plus 0.3 eV as passable, it gave 4 of 5 reported outcomes (3 of them inferred with DFT's help), but not the only one that was blocked, Au at bilayer silica. For K on graphene it gave a binding 46% (0.46 eV) stronger, and a height just over 7% lower, than those on graphite, against marks of 25% and 7%. It met our marks on 6 bond lengths in graphene's holes (1.2% off on average; 4 are EXAFS fits of N-doped carbon powders) and on adatoms' sites and magnetism (5 of 6 right, but not Co's site).", "known_errors": "The search can miss a lower path or minimum. A second one, with other random starts and twice the effort, moved 5 of 58 random cases' barriers by over 0.1 eV: one down by 0.4 eV (53%), and four up by 8 to 14%. Another learned potential led DFT to a barrier over 0.1 eV lower in 2 of 27 (by 4 to 5%), and to such a deeper minimum in 1 of 28 (by 7% of its binding). Cells about twice as large moved 10 barriers by 0.05 eV on average (1.5% of their mean, but 45% of the smallest), and their binding energies by up to 7%, though the cases that depend most on the k-mesh weren't among them. In 4 cases VASP, on the same structures, differed by up to 0.02 eV in the barrier (at most 8%) and up to 0.13 eV in the binding energy (29% of that one).", "definitions": "A minimum counts if the guest has pulled none of the sheet's atoms from its place and lies within 3.1 Å of the defect's axis, or else only where no other was found. A landing is the lowest such one that an atom dropped from that side relaxed into, which can lie within the sheet, or at which the proposed paths stopped at over 2.1 Å from the middle on that side, if the way from there has the same top. A barrier is the path's top over that landing, so it leaves out the energy to get away again afterwards. The binding energy is the free atom's and the empty sheet's, less that of the deepest minimum that counts, which needn't lie on the path. A height is over the sheet's middle plane, as that lies about the atom. The solid metal is fcc Ag.", "empty_sheet": {"cell": "Mo27S52", "unstrained_lattice_constant_A": 3.172, "faces_are_alike": false, "widest_straight_channel_radius_to_the_nuclei_A": 1.65, "cell_moment_muB": {"r²SCAN+rVV10": 0.0, "HSE06+rVV10": 0.0, "rev-vdW-DF2": 0.0, "RPBE": 0.0}, "highest_filled_and_lowest_empty_level_from_the_upper_vacuum_eV": {"r²SCAN+rVV10": [-6.02, -4.98], "HSE06+rVV10": [-6.29, -4.82]}, "about": "This is the lowest form that was found from starts near the plain cut. One whose atoms have hopped to other sites could be lower.", "largest_move_as_the_opening_relaxed_A": 0.29}, "free_atom_moment_muB": {"r²SCAN+rVV10": 1.0, "HSE06+rVV10": 1.0, "rev-vdW-DF2": 1.0, "RPBE": 1.0}, "energies": {"barrier_from_above_eV": {"r²SCAN+rVV10": 5.29, "HSE06+rVV10": 5.43, "rev-vdW-DF2": 5.19, "RPBE": 5.48}, "barrier_from_below_eV": {"r²SCAN+rVV10": 3.97, "HSE06+rVV10": 4.09, "rev-vdW-DF2": 3.9, "RPBE": 4.4}, "binding_energy_eV": {"r²SCAN+rVV10": 2.69, "HSE06+rVV10": 2.7, "rev-vdW-DF2": 2.35, "RPBE": 1.57}, "top_over_the_free_atom_eV": {"r²SCAN+rVV10": 2.61, "HSE06+rVV10": 2.74, "rev-vdW-DF2": 2.84, "RPBE": 3.91}, "deepest_minimum_over_the_solid_metal_eV": {"r²SCAN+rVV10": 0.48}, "top_over_the_solid_metal_eV": {"r²SCAN+rVV10": 5.77}, "deepest_minimum_over_an_adatom_on_the_perfect_sheet_eV": {"r²SCAN+rVV10": -1.82, "HSE06+rVV10": -1.98, "rev-vdW-DF2": -1.64, "RPBE": -1.41}, "top_over_an_adatom_on_the_perfect_sheet_eV": {"r²SCAN+rVV10": 3.47, "HSE06+rVV10": 3.46, "rev-vdW-DF2": 3.55, "RPBE": 4.07}}, "agreement": {"barrier_from_above": "The 4 functionals span 0.29 eV (5% of r²SCAN+rVV10's value), and agree on the sign.", "binding_energy": "The 4 functionals span 1.13 eV (42% of r²SCAN+rVV10's value), and agree on the sign.", "top_over_the_free_atom": "The 4 functionals span 1.30 eV (50% of r²SCAN+rVV10's value), and agree on the sign."}, "rates": {"about": "log₁₀ of the passages a second of an atom at the upper landing, by Arrhenius's law with an assumed, and not calculated, attempt frequency of 10¹³ per second. It leaves out getting away on the far side, and the atom's leaving by easier ways.", "at_100_C": {"r²SCAN+rVV10": -58.4, "HSE06+rVV10": -60.3, "rev-vdW-DF2": -57.1, "RPBE": -61.0, "spread_in_decades": 3.9}, "at_400_C": {"r²SCAN+rVV10": -26.6, "HSE06+rVV10": -27.7, "rev-vdW-DF2": -25.9, "RPBE": -28.0, "spread_in_decades": 2.2}}, "landing_from_above": {"height_A": 2.1, "nearest_neighbours_A": {"Mo": [2.8, 2.82, 2.82]}, "guest_hirshfeld_moment_muB": 0.04, "guest_bader_charge_e": 0.12, "largest_move_of_a_sheet_atom_A": 0.11, "cell_moment_muB": {"r²SCAN+rVV10": 1.0, "HSE06+rVV10": 1.0, "rev-vdW-DF2": 1.0, "RPBE": 1.0}, "highest_filled_and_lowest_empty_level_from_the_upper_vacuum_eV": {"r²SCAN+rVV10": [-5.14, -4.76], "HSE06+rVV10": [-5.46, -4.61]}}, "landing_from_below": {"height_A": -3.45, "nearest_neighbours_A": {"S": [2.6, 2.6, 2.67]}, "guest_hirshfeld_moment_muB": 0.01, "guest_bader_charge_e": 0.54, "largest_move_of_a_sheet_atom_A": 0.07, "cell_moment_muB": {"r²SCAN+rVV10": 1.0, "HSE06+rVV10": 1.0, "rev-vdW-DF2": 1.0, "RPBE": 1.0}, "highest_filled_and_lowest_empty_level_from_the_upper_vacuum_eV": {"r²SCAN+rVV10": [-5.34, -4.96], "HSE06+rVV10": [-5.62, -4.82]}}, "top_of_the_path": {"height_A": 0.44, "nearest_neighbours_A": {"S": [2.45, 2.5], "Mo": [2.6, 2.64, 2.72, 3.13]}, "guest_hirshfeld_moment_muB": 0.04, "guest_bader_charge_e": 0.05, "sheet_bonds_opened": ["Mo–S from 2.35 to 4.63 Å", "Mo–S from 2.37 to 3.98 Å"], "sheet_bonds_made": ["Mo–S from 3.99 to 2.53 Å"], "largest_move_of_a_sheet_atom_A": 2.2, "cell_moment_muB": {"r²SCAN+rVV10": 1.0, "HSE06+rVV10": 1.0, "rev-vdW-DF2": 1.0, "RPBE": 1.0}, "highest_filled_and_lowest_empty_level_from_the_upper_vacuum_eV": {"r²SCAN+rVV10": [-5.49, -5.11], "HSE06+rVV10": [-5.77, -4.96]}, "energy_of_bending_the_sheet_alone_eV": 5.34}, "path": {"about": "From above to below, in r²SCAN+rVV10, without the finer mesh. Energies count from the landing from above, and the images' include the smearing's entropy.", "steps": [{"minimum_eV": 0.0, "height_A": 2.1, "nearest_neighbours_A": {"Mo": [2.8, 2.82, 2.82]}}, {"hop": "climbed", "top_eV": 5.25, "images_height_A": [2.1, 1.95, 1.92, 1.9, 1.75, 1.1, 0.44, -0.41, -0.91], "images_eV": [0.0, 0.48, 2.84, 4.39, 4.44, 4.92, 5.25, 5.11, 4.89], "images_cell_moment_muB": [1.0, 1.0, 1.0, 1.0, 1.0, 1.0, 1.0, 1.0, 1.0]}, {"minimum_eV": 4.89, "height_A": -0.91, "nearest_neighbours_A": {"S": [2.31, 2.42, 2.44], "Mo": [2.56, 2.76, 2.89, 3.13]}}, {"hop": "climbed", "top_eV": 5.02, "images_height_A": [-0.91, -1.49, -2.07, -2.44, -2.86, -3.24, -3.45, -3.51, -3.45], "images_eV": [4.89, 5.02, 4.61, 3.82, 2.47, 1.46, 1.37, 1.38, 1.33], "images_cell_moment_muB": [1.0, 1.0, 1.0, 1.0, 1.0, 1.0, 1.0, 1.0, 1.0]}, {"minimum_eV": 1.33, "height_A": -3.45, "nearest_neighbours_A": {"S": [2.6, 2.6, 2.67]}}], "crosses_this_far_from_the_axis_A": 1.1, "higher_paths_tops_eV": [5.34]}, "structures": {"about": "Cartesian positions in Å, from r²SCAN+rVV10, of the guest and of 24 of the sheet's atoms about its way.", "cell": [[14.276, 8.242, 0.0], [-14.276, 8.242, 0.0], [0.0, 0.0, 17.0]], "empty": ["Mo 3.93 -3.19 -0.04", "Mo 2.29 -0.49 -0.14", "S 3.82 -1.36 1.50", "S 3.97 -1.36 -1.61", "S -3.85 1.38 1.53", "S -3.96 1.39 -1.58", "Mo -0.72 -0.41 -0.17", "S 0.77 -1.40 -1.71", "Mo -2.32 2.27 -0.09", "S -0.82 1.36 -1.71", "Mo 0.72 2.22 -0.14", "S 2.13 1.23 1.49", "S 2.38 1.37 -1.64", "S 0.73 3.99 1.50", "S 0.81 4.11 -1.61", "Mo -2.32 -3.16 -0.01", "S -0.73 -4.03 1.53", "S -0.78 -4.13 -1.58", "Mo 0.80 -3.15 -0.09", "S 2.34 -4.04 1.52", "S 2.36 -4.14 -1.60", "Mo -3.89 -0.43 -0.01", "S -2.17 -1.25 1.49", "S -2.34 -1.35 -1.62"], "landing_from_above": ["Ag 0.73 -1.28 2.01", "Mo 3.94 -3.19 -0.02", "Mo 2.35 -0.42 -0.13", "S 3.86 -1.35 1.51", "S 3.98 -1.37 -1.60", "S -3.86 1.37 1.53", "S -3.97 1.39 -1.59", "Mo -0.82 -0.41 -0.15", "S 0.77 -1.37 -1.64", "Mo -2.33 2.24 -0.09", "S -0.80 1.37 -1.70", "Mo 0.76 2.22 -0.14", "S 2.22 1.30 1.52", "S 2.40 1.41 -1.65", "S 0.74 3.99 1.49", "S 0.81 4.11 -1.61", "Mo -2.34 -3.16 0.00", "S -0.77 -4.05 1.56", "S -0.79 -4.13 -1.57", "Mo 0.77 -3.18 -0.06", "S 2.34 -4.05 1.54", "S 2.37 -4.13 -1.58", "Mo -3.92 -0.44 -0.02", "S -2.24 -1.27 1.53", "S -2.37 -1.37 -1.63"], "landing_from_below": ["Ag 0.76 0.44 -3.55", "Mo 3.93 -3.19 -0.03", "Mo 2.31 -0.44 -0.15", "S 3.83 -1.35 1.49", "S 3.98 -1.36 -1.61", "S -3.86 1.38 1.54", "S -3.98 1.39 -1.58", "Mo -0.77 -0.44 -0.13", "S 0.77 -1.37 -1.67", "Mo -2.35 2.25 -0.10", "S -0.80 1.35 -1.68", "Mo 0.78 2.22 -0.15", "S 2.19 1.26 1.50", "S 2.41 1.39 -1.66", "S 0.74 3.99 1.49", "S 0.81 4.13 -1.61", "Mo -2.33 -3.17 -0.01", "S -0.74 -4.03 1.54", "S -0.79 -4.14 -1.58", "Mo 0.78 -3.16 -0.10", "S 2.32 -4.04 1.52", "S 2.36 -4.14 -1.59", "Mo -3.91 -0.43 -0.01", "S -2.21 -1.27 1.53", "S -2.35 -1.35 -1.62"], "top_of_the_path": ["Ag -0.08 -1.13 0.53", "Mo 4.01 -3.24 -0.10", "Mo 2.49 -0.54 -0.16", "S 3.93 -1.44 1.49", "S 4.08 -1.39 -1.66", "S -3.91 1.39 1.58", "S -4.07 1.34 -1.65", "Mo -1.42 0.99 1.36", "S 0.97 -1.51 -1.70", "Mo -2.57 2.46 -0.19", "S -0.89 1.03 -0.99", "Mo 0.78 2.27 0.03", "S 2.29 1.20 1.55", "S 2.36 1.37 -1.57", "S 0.73 4.06 1.59", "S 0.79 4.06 -1.55", "Mo -2.37 -3.18 -0.07", "S -0.66 -4.04 1.40", "S -0.81 -4.15 -1.67", "Mo 0.99 -3.36 -0.27", "S 2.42 -4.12 1.45", "S 2.53 -4.29 -1.74", "Mo -4.01 -0.45 -0.04", "S -2.32 -1.22 1.53", "S -2.52 -1.40 -1.62"]}, "run_times": ["relaxation with r²SCAN+rVV10 in our DFT code (3 atoms): 6 s on 8 vCPUs (AMD EPYC).", "starting structures, relaxed by the learned potential PET-MAD-S 1.6 (79 atoms): 52 s on 4 vCPUs (AMD EPYC).", "r²SCAN+rVV10 relaxations in our DFT code, with searches for lower electronic states, 26 runs (79 to 80 atoms): 93 to 382 s each on 16 vCPUs (AMD EPYC).", "a search for resting places and paths, by the learned potential PET-MAD-S 1.6 (80 atoms): 1,178 s on 8 vCPUs (AMD EPYC).", "r²SCAN+rVV10 climbing elastic band in our DFT code, with a search for lower electronic states at its top, 3 runs (80 atoms): 1,413 to 3,071 s each on 16 vCPUs (AMD EPYC).", "single points in our DFT code, with searches for lower electronic states, by r²SCAN+rVV10, rev-vdW-DF2, RPBE, 5 runs (1 to 80 atoms): 30 to 1,070 s each on 16 vCPUs (AMD EPYC, Intel Xeon).", "HSE06+rVV10 single point in our DFT code, started from r²SCAN+rVV10's, with searches for lower electronic states, 4 runs (79 to 80 atoms): 31 to 113 s each on one H200.", "single points in our DFT code, with searches for lower electronic states, by r²SCAN+rVV10 (79 atoms): 565 s on 16 vCPUs (AMD EPYC).", "HSE06+rVV10 single point in our DFT code, started from r²SCAN+rVV10's, with searches for lower electronic states (1 atoms): 14 s on one H100.", "r²SCAN+rVV10 relaxation of the solid metal in our DFT code (1 atoms): 7 s on 8 vCPUs (AMD EPYC)."]}